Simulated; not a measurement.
{"material": "amorphous SiO₂/largely crystalline HfO₂ with an oxide layer of 75% Ba and 25% La", "family": "dipole layers between amorphous silica and largely crystalline hafnia", "design": {"dopant": "Ba", "codopant": "La", "share": 25}, "added_cations_1e14_per_cm2": {"Ba": 5.44, "La": 1.81}, "method": "Learned potentials made this structure. NEP89 quenched the two films, and PET-MAD relaxed them, and then, with every mass set to 25 u, melted the middle of the stack at 5000 K, held it at 3200 K for 4.5 ps, cooled it to 1400 K in 9 ps and then to 100 K, and relaxed it. r²SCAN at 500 eV (PAW, Γ point, dipole correction) then relaxed it for up to 12 steps, towards 0.12 eV/Å. Atoms tagged 0 stayed where the potentials put them, and those tagged 2 moved as one body. The undoped stacks' and crystalline oxides' values were calculated beforehand in the DFT code, with the same PAW files. A threshold shift is the vacuum step of a blank, which is the same stack with a layer of HfO₂, less this stack's.", "check_against_measurements": "This method missed its check: for six elements, differences between mean shifts were 0.32 V off, where 0.25 was allowed and predicting no change gives 0.44. That supports a large change's direction, and not its size. The other quantities are unchecked. No measured shift was compared for Ba.", "limits": "There is no silicon channel, gate metal or fixed charge, and the layer was put at the interface by hand. The potentials have no explicit long-range electrostatics. PET-MAD's energies favour large dipoles more than r²SCAN's do, so it probably exaggerates differences between layers. The slab's free faces can set its gap. The melt's height is fixed by an assumed volume for each oxide, which the added thickness mostly repeats.", "note": "This is one small glass. Its step scatters from glass to glass by 0.6 to 1.2 V, depending on the layer, so only the mean of many is a prediction. A state's shares are as the DFT code divides it among the atoms, and another division would give other shares.", "zero_of_the_shifts": "The blank only adds HfO₂ to HfO₂, which should shift nothing, yet its vacuum step lies 0.26 ± 0.05 V from that of the stack with no layer, for an unknown cause. So the zero of these shifts is unsure by about that much, and those from the blank were mostly more negative than the measured ones.", "threshold_shift_of_all_cells_V": {"mean": -1.266, "standard_error": 0.076, "cells": 128, "mean_from_the_stack_with_no_layer": -1.001}, "r2SCAN": {"vacuum_step_hafnia_less_silica_eV": -0.292, "slab_gap_eV": 3.821, "highest_filled_state_shares": {"O": 0.85, "Si": 0.01, "Hf": 0.0, "Ba": 0.04, "La": 0.11}, "lowest_empty_state_shares": {"O": 0.52, "Si": 0.07, "Hf": 0.36, "Ba": 0.04, "La": 0.02}, "threshold_shift_V": -1.53, "largest_force_left_eV_per_angstrom": 0.176, "dopants": {"Ba": {"effective_coordination_number": 5.27, "oxygen_bond_angstrom": 2.675, "share_of_its_oxygens_on_Si": 0.59, "share_of_its_oxygens_on_Hf": 0.41}, "La": {"effective_coordination_number": 4.11, "oxygen_bond_angstrom": 2.333, "share_of_its_oxygens_on_Si": 0.67, "share_of_its_oxygens_on_Hf": 0.11}}, "Si_O_Si_bridges": 41, "oxygens_on_one_Si": 14, "O_O_bonds": 0}, "structure_from_the_learned_potentials": {"cell_angstrom": [10.5, 10.5, 30.0], "elements": "O O Si O O O O O O Si Si Si Si O O Si O Si O O O Si Si O O Si O O Si O O O O Si O Si Si O O Si O O O O O O O O Si O O O Si O O O O Si Si Si Si O Si Si O O O O O Si O O Hf O O Hf O Hf Hf O O O Hf Hf O O Hf O Hf O Hf O O O Hf O Hf O O O O O Hf O O O O O O O O O O O O O O O O Hf O O Hf Hf O O O Hf O O Hf Hf O O O Hf O O Hf Hf O Hf Hf Hf Ba La O Ba Ba O O O Ba O O O O La O Ba Ba", "tags": "11001001010010001110111011101010100111100110100101100101011000010011101021212121212121112222221211111221222211121111211111121122221122221221212211111111111111111", "positions_angstrom": [[4.749, 0.859, 14.124], [4.576, 8.334, 10.113], [0.344, 5.976, 6.392], [9.718, 9.804, 5.58], [4.566, 2.256, 10.473], [4.152, 6.838, 8.079], [7.251, 0.693, 5.465], [6.613, 4.698, 13.116], [0.529, 8.757, 7.699], [8.175, 9.607, 10.797], [0.458, 9.596, 9.071], [3.5, 6.407, 6.652], [7.536, 5.071, 16.993], [6.832, 5.11, 6.942], [0.654, 3.058, 8.124], [5.507, 4.121, 6.81], [7.077, 10.488, 9.901], [9.458, 5.724, 10.308], [8.089, 5.718, 9.331], [6.113, 8.684, 8.084], [1.935, 2.247, 10.363], [5.642, 3.361, 9.925], [5.447, 5.337, 12.287], [4.323, 5.068, 6.195], [8.986, 4.639, 11.454], [0.725, 7.922, 11.44], [1.867, 4.531, 14.277], [5.189, 3.599, 8.318], [0.589, 2.101, 9.426], [5.562, 2.706, 5.938], [6.389, 3.903, 16.882], [8.28, 10.356, 7.668], [7.24, 8.243, 10.897], [6.818, 10.139, 8.351], [4.544, 0.043, 5.548], [4.159, 10.236, 13.158], [3.275, 3.982, 13.828], [5.517, 6.94, 12.166], [0.264, 5.268, 9.567], [5.759, 1.071, 6.102], [3.595, 9.379, 7.699], [1.828, 6.799, 11.773], [7.171, 2.988, 10.308], [9.48, 6.137, 7.322], [3.178, 0.42, 11.938], [8.721, 3.647, 7.672], [3.735, 7.748, 5.69], [1.364, 8.795, 10.154], [0.486, 8.895, 6.065], [9.786, 2.317, 10.349], [9.774, 7.113, 11.144], [1.92, 6.02, 6.87], [4.563, 8.34, 8.503], [8.591, 2.342, 12.647], [1.916, 9.595, 5.62], [5.259, 4.739, 10.737], [0.292, 7.362, 5.496], [5.684, 8.297, 11.336], [3.237, 1.914, 11.345], [8.717, 0.44, 6.196], [3.476, 9.358, 6.07], [0.119, 4.393, 5.913], [10.071, 3.192, 6.907], [8.572, 3.062, 11.235], [9.642, 1.796, 6.195], [0.574, 0.648, 8.695], [5.357, 9.507, 12.323], [0.521, 8.809, 12.758], [3.089, 2.882, 12.623], [8.234, 5.179, 7.809], [9.496, 9.472, 9.842], [5.866, 0.78, 7.698], [6.605, 5.852, 23.009], [10.009, 5.294, 20.774], [4.856, 6.966, 22.718], [6.521, 6.968, 18.966], [6.604, 4.48, 24.481], [4.886, 4.241, 20.448], [1.358, 3.189, 24.109], [6.802, 6.525, 16.944], [3.107, 4.48, 24.48], [6.621, 0.364, 20.937], [8.356, 8.439, 24.104], [3.046, 1.725, 19.226], [1.359, 9.694, 22.522], [8.457, 7.894, 18.908], [8.169, 4.217, 20.372], [1.071, 2.701, 19.376], [3.105, 5.852, 23.006], [3.106, 9.73, 24.481], [10.106, 0.606, 23.005], [10.106, 4.482, 24.481], [3.106, 2.039, 24.535], [6.606, 7.289, 24.534], [1.378, 9.539, 20.315], [1.358, 4.444, 22.525], [10.165, 6.911, 19.341], [10.188, 8.18, 20.795], [4.778, 8.031, 18.676], [6.53, 3.072, 20.843], [0.347, 0.902, 15.188], [8.354, 4.444, 22.526], [8.356, 3.188, 24.108], [3.066, 8.323, 20.49], [10.106, 2.041, 24.533], [3.105, 7.288, 24.531], [4.856, 1.717, 22.718], [10.106, 7.292, 24.532], [4.948, 2.908, 18.856], [1.252, 8.021, 18.736], [7.88, 0.098, 18.743], [8.354, 9.694, 22.521], [8.218, 5.286, 18.572], [10.092, 0.194, 20.718], [2.937, 2.719, 17.366], [3.05, 0.363, 20.903], [8.356, 6.968, 22.717], [3.126, 5.652, 20.74], [6.657, 5.651, 20.737], [4.334, 4.158, 17.113], [6.537, 8.383, 20.493], [0.285, 6.704, 15.091], [8.356, 9.472, 20.358], [6.606, 0.603, 23.008], [1.25, 5.532, 18.897], [4.907, 5.473, 18.834], [10.105, 9.732, 24.474], [1.357, 8.439, 24.105], [4.856, 9.69, 22.524], [1.358, 1.72, 22.718], [6.595, 1.577, 19.358], [1.461, 4.26, 20.436], [4.857, 4.442, 22.523], [6.607, 2.039, 24.534], [6.607, 9.73, 24.48], [4.856, 8.436, 24.107], [3.189, 3.128, 20.714], [8.356, 1.72, 22.717], [3.106, 0.603, 23.009], [3.069, 6.814, 18.932], [1.356, 6.969, 22.716], [4.768, 9.436, 20.326], [10.105, 5.854, 23.009], [4.857, 3.188, 24.107], [2.811, 0.42, 15.995], [10.423, 0.615, 13.108], [8.644, 4.723, 15.901], [2.601, 5.302, 9.967], [10.035, 1.189, 17.89], [4.803, 0.423, 18.94], [1.824, 0.172, 18.634], [4.245, 3.614, 15.075], [0.683, 4.532, 16.438], [8.335, 2.698, 19.131], [3.172, 5.815, 17.038], [3.243, 9.225, 14.016], [8.53, 10.098, 12.253], [2.135, 7.075, 14.114], [3.975, 5.221, 12.997], [6.717, 2.538, 14.458], [8.637, 6.523, 13.868]]}, "structure_after_r2SCAN": {"cell_angstrom": [10.5, 10.5, 30.0], "elements": "O O Si O O O O O O Si Si Si Si O O Si O Si O O O Si Si O O Si O O Si O O O O Si O Si Si O O Si O O O O O O O O Si O O O Si O O O O Si Si Si Si O Si Si O O O O O Si O O Hf O O Hf O Hf Hf O O O Hf Hf O O Hf O Hf O Hf O O O Hf O Hf O O O O O Hf O O O O O O O O O O O O O O O O Hf O O Hf Hf O O O Hf O O Hf Hf O O O Hf O O Hf Hf O Hf Hf Hf Ba La O Ba Ba O O O Ba O O O O La O Ba Ba", "tags": "11001001010010001110111011101010100111100110100101100101011000010011101021212121212121112222221211111221222211121111211111121122221122221221212211111111111111111", "positions_angstrom": [[4.594, 0.911, 14.009], [4.538, 8.353, 10.108], [0.344, 5.976, 6.392], [9.718, 9.804, 5.58], [4.539, 2.512, 10.65], [4.152, 6.838, 8.079], [7.251, 0.693, 5.465], [6.489, 4.707, 12.975], [0.529, 8.757, 7.699], [8.133, 9.544, 10.788], [0.458, 9.596, 9.071], [3.5, 6.407, 6.652], [7.044, 5.121, 16.656], [6.832, 5.11, 6.942], [0.654, 3.058, 8.124], [5.507, 4.121, 6.81], [7.051, 10.45, 9.907], [9.462, 5.723, 10.296], [8.097, 5.73, 9.32], [6.113, 8.684, 8.084], [1.97, 2.252, 10.245], [5.658, 3.458, 9.901], [5.358, 5.342, 12.105], [4.323, 5.068, 6.195], [8.976, 4.634, 11.428], [0.699, 7.937, 11.442], [1.673, 4.704, 13.986], [5.189, 3.599, 8.318], [0.583, 2.103, 9.411], [5.562, 2.706, 5.938], [5.932, 3.92, 16.734], [8.28, 10.356, 7.668], [7.181, 8.179, 10.901], [6.818, 10.139, 8.351], [4.544, 0.043, 5.548], [4.091, 10.237, 13.054], [3.013, 4.001, 13.547], [5.348, 6.954, 12.205], [0.261, 5.266, 9.547], [5.759, 1.071, 6.102], [3.595, 9.379, 7.699], [1.787, 6.828, 11.813], [7.17, 2.989, 10.239], [9.48, 6.137, 7.322], [3.248, 0.368, 11.718], [8.721, 3.647, 7.672], [3.735, 7.748, 5.69], [1.354, 8.791, 10.146], [0.486, 8.895, 6.065], [9.796, 2.309, 10.365], [9.753, 7.126, 11.11], [1.92, 6.02, 6.87], [4.563, 8.34, 8.503], [8.484, 2.34, 12.591], [1.916, 9.595, 5.62], [5.416, 4.952, 10.499], [0.292, 7.362, 5.496], [5.619, 8.286, 11.348], [3.174, 1.914, 11.314], [8.717, 0.44, 6.196], [3.476, 9.358, 6.07], [0.119, 4.393, 5.913], [10.071, 3.192, 6.907], [8.539, 3.074, 11.192], [9.642, 1.796, 6.195], [0.574, 0.648, 8.695], [5.368, 9.509, 12.337], [0.443, 8.858, 12.721], [2.668, 2.663, 12.663], [8.234, 5.179, 7.809], [9.478, 9.477, 9.846], [5.866, 0.78, 7.698], [5.934, 5.984, 22.536], [9.386, 5.458, 20.325], [4.186, 7.097, 22.245], [5.834, 7.125, 18.509], [5.933, 4.61, 24.008], [4.234, 4.376, 20.013], [0.687, 3.32, 23.636], [6.214, 6.521, 16.537], [2.436, 4.611, 24.006], [5.931, 0.511, 20.451], [7.686, 8.57, 23.632], [2.371, 1.901, 18.807], [0.688, 9.825, 22.049], [7.768, 8.033, 18.412], [7.55, 4.357, 19.938], [0.447, 2.865, 18.877], [2.434, 5.984, 22.533], [2.435, 9.86, 24.008], [9.435, 0.737, 22.532], [9.435, 4.613, 24.008], [2.436, 2.17, 24.062], [5.936, 7.42, 24.06], [0.707, 9.648, 19.849], [0.687, 4.574, 22.052], [9.486, 7.016, 18.796], [9.504, 8.305, 20.255], [4.115, 8.189, 18.17], [5.888, 3.227, 20.387], [0.107, 1.073, 15.029], [7.684, 4.575, 22.053], [7.686, 3.32, 23.635], [2.419, 8.461, 20.006], [9.436, 2.172, 24.06], [2.434, 7.419, 24.058], [4.186, 1.848, 22.245], [9.436, 7.423, 24.06], [4.274, 3.032, 18.471], [0.602, 8.15, 18.247], [7.211, 0.236, 18.268], [7.684, 9.824, 22.048], [7.807, 5.42, 18.151], [9.432, 0.328, 20.244], [2.386, 2.906, 16.906], [2.414, 0.505, 20.434], [7.685, 7.099, 22.244], [2.449, 5.795, 20.279], [6.022, 5.793, 20.243], [3.831, 4.3, 16.734], [5.858, 8.53, 20.02], [-0.119, 6.778, 15.004], [7.692, 9.596, 19.871], [5.935, 0.734, 22.535], [0.625, 5.66, 18.398], [4.247, 5.632, 18.417], [9.435, 9.863, 24.001], [0.686, 8.57, 23.632], [4.185, 9.822, 22.051], [0.687, 1.851, 22.245], [5.97, 1.751, 18.899], [0.801, 4.423, 19.969], [4.186, 4.572, 22.05], [5.936, 2.17, 24.061], [5.936, 9.861, 24.007], [4.186, 8.568, 23.634], [2.514, 3.282, 20.29], [7.685, 1.851, 22.244], [2.435, 0.734, 22.536], [2.394, 6.959, 18.479], [0.685, 7.1, 22.243], [4.106, 9.61, 19.835], [9.434, 5.985, 22.536], [4.186, 3.319, 23.634], [2.633, 0.432, 15.817], [10.302, 0.678, 12.969], [8.119, 4.736, 15.546], [2.601, 5.361, 10.001], [9.434, 1.271, 17.469], [4.139, 0.559, 18.408], [1.182, 0.305, 18.216], [4.03, 3.746, 14.771], [0.197, 4.416, 16.021], [7.751, 2.802, 18.773], [2.634, 5.976, 16.548], [3.128, 9.247, 13.878], [8.429, 10.033, 12.253], [1.844, 7.154, 14.233], [3.81, 4.943, 12.463], [6.533, 2.59, 14.325], [8.299, 6.723, 13.671]]}, "run_times": ["melt and quench of 2 cells with the learned potential PET-MAD, 64 runs (161 atoms): 2,527 to 5,559 s each on 4 vCPUs (AMD EPYC, Intel Xeon).", "r²SCAN relaxation, 128 runs (161 atoms): 138 to 1,475 s each on 16 vCPUs (AMD EPYC, Intel Xeon).", "HSE06 single point, 4 runs (161 atoms): 414 to 770 s each on 16 vCPUs (AMD EPYC, Intel Xeon)."]}